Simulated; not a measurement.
{"formula": "Na5CuO2(CO3)", "space_group": "Pmm2", "property": "refractive index and optical absorption", "method": {"name": "r²SCAN by independent particles, moved to HSE06's gap, without excitons, local fields, phonons or spin–orbit coupling", "program": "dft", "known_error": "In our tests on 54 crystals with direct gaps over 1.2 eV, it missed the refractive index measured below the gap by 3% on average, while Abbe numbers were about a quarter too high, and absorption near the edge was often only half the measured."}, "notes": ["Local fields, which are strong in a molecule or a molecular ion, would lower the index most along its bonds, and can halve the birefringence, though they hardly changed a carbonate's.", "The onsets share the error of HSE06's gap. In our tests on 80 compounds of Cu or Ag, HSE06 missed the measured gap by 0.35 eV on average, and was usually too narrow.", "The remaining notes are on the crystal's structure and ground state.", "r²SCAN binds monovalent Cu in oxides too weakly against divalent Cu and the metal, by about 0.1 eV for each Cu atom in our test against measurement. So it makes Cu₂O unstable against CuO and Cu, though the real one is stable.", "r²SCAN puts Cu's and Ag's filled d levels too high, so such a compound's gap is typically 0.8 to 1.5 eV too narrow, and can close."], "structure": {"cell": {"a": 4.409, "b": 8.398, "c": 4.785}, "sites": [["Na", "1a", 0, 0, 0], ["Na", "2g", 0, 0.2736, 0.4591], ["Na", "2h", 0.5, 0.2542, 0.9656], ["Cu", "1b", 0, 0.5, 0.9571], ["C", "1c", 0.5, 0, 0.5368], ["O", "1c", 0.5, 0, 0.8057], ["O", "2g", 0, 0.2873, 0.9562], ["O", "2h", 0.5, 0.1342, 0.4048]], "relaxed_in": "r²SCAN", "starting_structure": "a calculated one from the Materials Project"}, "values": {"refractive_index_at_long_wavelengths": 1.61, "electronic_permittivity": 2.59, "refractive_index_at_589_nm": 1.65, "refractive_index_at_589_nm_by_polarisation": {"along a": 1.59, "along b": 1.69, "along c": 1.67}, "birefringence_at_long_wavelengths": 0.098, "birefringence_at_589_nm": 0.103, "abbe_number": 21, "onset_of_direct_absorption_at_1_per_μm_eV": 3.79, "onset_above_band_gap_eV": 0.54, "onset_of_direct_absorption_at_10_per_μm_eV": 4.9, "direct_absorption_at_589_nm_per_μm": 0, "efficiency_of_an_ideal_solar_cell_0.5_μm_thick_by_direct_absorption_percent": 0.5}, "ground_state": {"method": "r²SCAN", "program": "dft", "energy_above_hull_meV_per_atom": 27, "magnetic_order": "none"}, "notes_on_the_results": {"notes": ["Every transition is moved up by 1.38 eV, which makes the least direct gap 3.25 eV, as in HSE06. That is also its band gap.", "The transition across r²SCAN's least direct gap, at Γ, is forbidden or nearly so: its Kane energy 2|p|²/m is under 0.01 eV. The first transition at that point whose mean Kane energy is 1 eV or more lies 2.41 eV higher.", "Direct absorption that is under 1 per μm, but can still matter in a thick piece, begins at the least direct gap of 3.25 eV.", "Some polarisation reaches 1 per μm at 3.77 eV, and at 4.96 eV all of them do, a spread of 1.19 eV. By axis, it is first reached at 4.96 eV along a, 3.77 eV along b and 4.43 eV along c.", "Up to 10 eV, the mean ε₂, smoothed by 0.1 eV, has 5 peaks, of which the lowest in energy and the most prominent are 0.39 at 4.1 eV, 4.2 at 5.2 eV, 2.2 at 6.1 eV and 3.4 at 9.4 eV."]}, "run_times": {"this_property": ["HSE06 single point with band energies (12 atoms, 75 k-points, bands at 8 k-points): 32 s on 16 vCPUs (Intel Xeon).", "r²SCAN single point with independent-particle optics (12 atoms, 100 k-points, 50-point k-mesh for the optics, 87 bands, k·p interpolation between the k-points): 85 s on 4 vCPUs (Intel Xeon).", "r²SCAN single point with independent-particle optics (12 atoms, 100 k-points, 1 k-point for the optics, 18 empty bands): 35 s on 4 vCPUs (Intel Xeon).", "Together these used 17 vCPU-minutes."]}}